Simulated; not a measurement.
{"property": "core-level binding energies and their shifts (XPS)", "surface": "GaN(10-10), with one F on each top Ga and one H on each top N", "species": "MoO2Cl2 (dichlorodioxomolybdenum), after a reaction on the surface. It has become Cl2FMoO2 (with F from the slab, bonded to the surface's F and Ga). Within the slab 1 Ga–F bond opened.", "structure_from": "r²SCAN+rVV10 in our DFT code relaxed it, after a search with a learned potential. That search was for the whole adsorbate and met this product on the way, so other products may lie lower, and the barrier to it wasn't calculated. In that functional it lies at -1.23 eV from the clean slab and the free adsorbate.", "series": ["Core levels of the products of the adsorption of MoO2Cl2 on GaN(10-10), changing how the surface is ended"], "slab": "The slab was cut from the bulk crystal, with 4 bilayers and the same ending on its back. That and the lowest 2 bilayers are held. The best arrangements from annealing with the learned potential PET-MAD-S were at most 0.01 eV lower in DFT. Here its cell has 48 Ga, 48 N, 12 F, 12 H, Mo, 2 O and 2 Cl in all, on 0.99 nm², which makes 1.01 of the added species per nm².", "definition": "A binding energy is the energy that takes one electron out of that atom's core shell, with the other electrons relaxed and the nuclei held, as in the main line of an X-ray photoelectron spectrum (XPS). It counts from the clean face's vacuum level, with the substrate's own lines held where they are on the clean face, as spectra are aligned in practice. A measured spectrum counts from the sample's Fermi level, and so lies several eV lower, so it's the distances between the lines here, the substrate's included, that compare with one. A shift is this line less the other, so that a positive one is a higher binding energy. Its initial-state part is the change in the depth of the shell's Kohn–Sham level without a hole, and its final-state part is the rest, which is negative where the hole is better screened. Satellites, multiplets and vibrations are left out.", "method": "Plane-wave PAW DFT in VASP 6.6.1, in r²SCAN, HSE06 and PBEsol, all on that one structure, with a cutoff of 450 eV, real-space projectors, Gaussian smearing of 0.05 eV, the Γ point, and the Coulomb kernel cut off across the vacuum. The PAW files are Ga_d, N_GW, F, H, Mo_sv, O and Cl_GW. Each energy is the difference of two self-consistent total energies, with and without the hole (ΔSCF). The hole is spherical and has no spin, and the rest of the core is frozen. The runs have no spin. The electron leaves the slab. Our own classical correction turns the thin slab, with a hole in every cell, into a thick solid with one hole. It treats the hole as a charge in a layered dielectric (after Komsa and Pasquarello, Phys. Rev. Lett. 110, 095505, 2013), whose permittivity is the slab's own answer to a field in r²SCAN. With a hole the bands' fillings are held, with few or no empty bands, so VASP's warnings of too few bands and of their order are expected. The energy is minimised until a step gains under 3 meV, or for at most 16 steps (twice, if those still gain over 30), in PBEsol from the ground state's orbitals, and then in each other functional from the last one's. That aims at the state which grows out of the ground state, though where the hole pulls an empty level down, electrons can drift into it. Charges are Bader's, from critic2, and count the hole's own. They're only a rough guide to a shift, since a hole makes its atom's basin swell, and the border between two atoms of one element moves easily. So a species' gain of Bader electrons overstates what the hole draws from the slab, most of all where its atom is bonded to the surface. A bond here is a distance within about 0.4 Å of the sum of two covalent radii.", "scale": "", "known_errors": "Our lab check was on OH, water and small molecules on oxides, half of them on TiO₂. r²SCAN missed 14 measured shifts between two lines of one element in one sample by 0.30 eV on average, or 11% of their mean size (HSE06 by 0.31 eV and PBEsol by 0.29 eV), and by 1.1 at most, and had the right sign in 14 of the 14 of 0.2 eV or more. It missed 4 distances between lines of unlike elements by 0.34 eV on average, or 0.16% (HSE06 by 0.26 eV and PBEsol by 0.53 eV), and by 0.5 at most. That met our own marks. It had no case like this one, with such a species on this sort of substrate, so these values' errors may be larger. A transition metal's own line in a compound is less sure: r²SCAN missed 6 measured shifts of Ti, Cr, Fe and Co between gases by 0.45 eV on average, or 18% (HSE06 by 0.30 eV). The scale of Mo and Ga is set in a metallic crystal, and carries over to other materials less well. On such scales r²SCAN's binding energies of gases were off from measurements by -0.1 to +0.1 eV for Sn, -1.2 to -0.3 eV for Ti, -1.1 to -0.3 eV for Cr, +0.3 to +0.4 eV for Fe and +0.2 to +0.9 eV for Co (at most 0.3%), and no other element was tested. A distance between such a line and another element's has that error too, and shifts between like compounds should be surer. On the molecules by which we chose the PAW files, r²SCAN's shifts differed on average from those of all-electron PySCF, whose whole core relaxes, by 0.17 eV for Mo (3%; 4 molecules; 0.04 eV in the final-state part alone), 0.03 eV for O (2%; 8 molecules; 0.05 eV in the final-state part alone), 0.09 eV for Cl (3%; 7 molecules; 0.03 eV in the final-state part alone), 0.04 eV for Ga (2%; 4 molecules; 0.29 eV in the final-state part alone), 0.03 eV for F (3%; 8 molecules; 0.01 eV in the final-state part alone) and 0.04 eV for N (1%; 8 molecules; 0.02 eV in the final-state part alone). In tests on a few insulators and semiconductors, a line moved by 0.03 eV on average and 0.16 at most with the holes twice as far apart, at the same coverage (21 holes, in PBEsol); by 0.03 eV on average and 0.10 at most with a thicker slab (9 holes, in PBEsol); by 0.01 eV on average and 0.08 at most with a finer k-mesh (15 holes, in PBEsol); by 0.03 eV on average and 0.13 at most with a cutoff of 600 eV and exact projectors (9 holes, in r²SCAN). Between our thin slabs of one compound, the distance of the substrate's own lines from each other varies by up to about 0.4 eV (0.7 in SrTiO₃). No shift of a surface species from a free molecule was checked against measurements, and such a one also has the error of the face's vacuum level. The lines are for this coverage, and include the field of the species in the other cells. In three PBEsol tests outside metals, a quarter of the coverage moved a line by 0.14 to 0.37 eV, or 14 to 27% of the species' change to the vacuum level. A line also depends on its structure: bonds 0.02 Å shorter moved one molecule's Hf 4f by 0.22 eV.", "substrate": {"about": "Its own lines are of a hole on one atom near the clean slab's middle, which is only 6 Å under its outermost atoms, moved by their initial-state shifts to the mean of that element's atoms there.", "binding_energy_eV": {"Ga 2p3/2": {"r²SCAN": 1123.67, "HSE06": 1123.79, "PBEsol": 1123.42}, "N 1s": {"r²SCAN": 403.72, "HSE06": 403.88, "PBEsol": 403.84}}, "electronic_permittivity_in_the_slab's_middle_in_r²SCAN": 5.3, "change_of_the_vacuum_level_from_the_clean_face's_in_r²SCAN_eV": 0.47}, "lines": [{"line": "Mo 3d5/2", "atom": "Mo1", "which_is": "Mo in Cl2MoO2, bonded to 2 O and 2 Cl, and to 2 F of the surface", "atoms_like_it_with_itself": 1, "bond_lengths_ang": {"O": [1.65, 1.83], "Cl": [2.36, 2.36], "surface F": [1.85, 2.47]}, "height_over_the_clean_face's_outermost_heavy_atom_ang": 1.6, "doubt": "Its energy was slow to settle, probably as electrons drifted into a level that the hole pulls down. So every functional's value may include some or all of that transfer, and a measured line may be split, or lie higher. The functionals differ by over 1 eV, which is far more than usual.", "binding_energy_eV": {"r²SCAN": 239.01, "HSE06": 239.88, "PBEsol": 238.42}, "shifts": [{"from": "free MoO2Cl2's Mo bonded to 2 O and 2 Cl", "eV": {"r²SCAN": -0.61, "HSE06": -0.39, "PBEsol": -0.72}, "initial-state_part_in_r²SCAN_eV": 1.11, "final-state_part_in_r²SCAN_eV": -1.72}], "in_r²SCAN": {"bader_charge_without_and_with_the_hole_e": [2.67, 2.35], "species'_gain_of_bader_electrons_with_the_hole": 0.43, "correction_for_the_hole's_images_already_included_eV": 3.75}}, {"line": "O 1s", "atom": "O2", "which_is": "O in Cl2MoO2, bonded to Mo, and to Ga of the surface", "atoms_like_it_with_itself": 1, "bond_lengths_ang": {"Mo": [1.83], "surface Ga": [1.83]}, "height_over_the_clean_face's_outermost_heavy_atom_ang": 0.1, "binding_energy_eV": {"r²SCAN": 537.02, "HSE06": 537.07, "PBEsol": 537.04}, "shifts": [{"from": "free MoO2Cl2's O bonded to Mo", "eV": {"r²SCAN": -1.37, "HSE06": -1.37, "PBEsol": -1.43}, "initial-state_part_in_r²SCAN_eV": 0.02, "final-state_part_in_r²SCAN_eV": -1.39}], "in_r²SCAN": {"bader_charge_without_and_with_the_hole_e": [-1.09, -0.71], "species'_gain_of_bader_electrons_with_the_hole": 0.29, "correction_for_the_hole's_images_already_included_eV": 3.71}}, {"line": "Cl 2p3/2", "atom": "Cl3", "which_is": "Cl in Cl2MoO2, bonded to Mo", "atoms_like_it_with_itself": 2, "bond_lengths_ang": {"Mo": [2.36]}, "height_over_the_clean_face's_outermost_heavy_atom_ang": 1.4, "binding_energy_eV": {"r²SCAN": 204.57, "HSE06": 204.64, "PBEsol": 204.56}, "shifts": [{"from": "free MoO2Cl2's Cl bonded to Mo", "eV": {"r²SCAN": -1.97, "HSE06": -1.95, "PBEsol": -2.01}, "initial-state_part_in_r²SCAN_eV": -0.65, "final-state_part_in_r²SCAN_eV": -1.32}], "in_r²SCAN": {"bader_charge_without_and_with_the_hole_e": [-0.52, 0.1], "species'_gain_of_bader_electrons_with_the_hole": 0.18, "range_of_the_like_atoms'_initial-state_shifts_from_this_one_eV": [0.0, 0.16], "correction_for_the_hole's_images_already_included_eV": 3.82}}, {"line": "O 1s", "atom": "O4", "which_is": "O in Cl2MoO2, bonded to Mo", "atoms_like_it_with_itself": 1, "bond_lengths_ang": {"Mo": [1.65]}, "height_over_the_clean_face's_outermost_heavy_atom_ang": 2.8, "binding_energy_eV": {"r²SCAN": 537.57, "HSE06": 537.76, "PBEsol": 537.52}, "shifts": [{"from": "free MoO2Cl2's O bonded to Mo", "eV": {"r²SCAN": -0.82, "HSE06": -0.69, "PBEsol": -0.94}, "initial-state_part_in_r²SCAN_eV": 0.6, "final-state_part_in_r²SCAN_eV": -1.42}], "in_r²SCAN": {"bader_charge_without_and_with_the_hole_e": [-0.67, -0.44], "species'_gain_of_bader_electrons_with_the_hole": 0.26, "correction_for_the_hole's_images_already_included_eV": 3.86}}, {"line": "Ga 2p3/2", "atom": "Ga5", "which_is": "surface Ga bonded to 3 N, and to O of the species", "atoms_like_it_with_itself": 1, "bond_lengths_ang": {"N": [1.93, 1.93, 1.94], "species O": [1.83]}, "height_over_the_clean_face's_outermost_heavy_atom_ang": -1.6, "binding_energy_eV": {"r²SCAN": 1123.84, "HSE06": 1123.97, "PBEsol": 1123.59}, "shifts": [{"from": "the substrate's own line", "eV": {"r²SCAN": 0.17, "HSE06": 0.18, "PBEsol": 0.17}, "initial-state_part_in_r²SCAN_eV": -0.1, "final-state_part_in_r²SCAN_eV": 0.27}], "in_r²SCAN": {"bader_charge_without_and_with_the_hole_e": [1.72, 2.07], "correction_for_the_hole's_images_already_included_eV": 3.4}}, {"line": "F 1s", "atom": "F6", "which_is": "surface F bonded to Mo of the species", "atoms_like_it_with_itself": 1, "bond_lengths_ang": {"species Mo": [1.85]}, "height_over_the_clean_face's_outermost_heavy_atom_ang": 2.6, "binding_energy_eV": {"r²SCAN": 690.36, "HSE06": 690.38, "PBEsol": 690.34}, "in_r²SCAN": {"bader_charge_without_and_with_the_hole_e": [-0.57, 0.04], "correction_for_the_hole's_images_already_included_eV": 3.96}}, {"line": "F 1s", "atom": "F7", "which_is": "surface F bonded to Ga, and to Mo of the species", "atoms_like_it_with_itself": 1, "bond_lengths_ang": {"Ga": [1.8], "species Mo": [2.47]}, "height_over_the_clean_face's_outermost_heavy_atom_ang": 0.0, "binding_energy_eV": {"r²SCAN": 691.09, "HSE06": 691.07, "PBEsol": 690.97}, "in_r²SCAN": {"bader_charge_without_and_with_the_hole_e": [-0.76, -0.02], "correction_for_the_hole's_images_already_included_eV": 3.56}}], "agreement_of_the_functionals": {"shifts_whose_sign_they_agree_on": 5, "shifts_whose_sign_they_disagree_on": 0, "their_mean_span": "0.14 eV, or 14% of the shifts' mean size"}, "clean_face's_top_atoms'_binding_energies_in_r²SCAN_eV": ["F bonded to Ga, 0.0 Å deep: 690.48", "Ga bonded to F and 3 N, 1.6 Å deep: 1123.90", "Ga bonded to 4 N, 2.5 Å deep: 1123.97"], "structure": {"about": "In Å, with z along the outward normal. The atoms with lines are numbered, and the rest of the species and the slab's nearest atoms follow.", "cell_ang": [[10.845, 0.0, 0.0], [-4.937, 9.095, 0.0], [0.0, 0.0, 26.0]], "atoms": ["Mo1 0.00 0.00 0.00", "O2 0.86 0.52 -1.53", "Cl3 -1.44 1.85 -0.25", "O4 1.03 0.55 1.18", "Ga5 0.65 1.16 -3.24", "F6 -1.38 -0.73 1.00", "F7 -1.62 -0.91 -1.63", "Cl 0.79 -2.20 -0.27", "Ga -2.12 -0.34 -3.26", "N 2.35 1.36 -4.14", "N -0.25 2.86 -3.24", "N -0.43 -0.15 -4.17", "H -0.70 -2.91 -2.26", "H 2.04 -1.44 -2.26", "H -0.45 3.15 -2.28", "H -3.19 1.66 -2.27", "N -0.58 -3.21 -3.23", "N -3.21 -1.66 -4.14", "N 2.22 -1.69 -3.24", "N -3.05 1.34 -3.24", "Ga 0.49 -1.85 -4.11", "Ga 3.28 -0.33 -4.10", "Ga 2.05 1.93 -5.97", "Ga -0.74 0.42 -5.99", "Ga -1.98 2.71 -4.11", "Ga 3.46 2.67 -3.22", "Ga 0.81 4.23 -4.10", "F 3.76 1.96 -1.63", "F -4.48 -2.52 -1.63", "F -1.40 5.05 -1.64", "F -4.25 3.49 -1.64", "Ga -2.30 -3.36 -4.10"]}, "run_times": ["the ground state of a slab in VASP, in PBEsol and then r²SCAN and then HSE06, with its answer to a field (125 atoms): 2,597 s on 16 vCPUs (AMD EPYC).", "a core hole of a slab in VASP, in PBEsol and then r²SCAN and then HSE06, 7 runs (125 atoms): 1,290 to 2,100 s each on 16 vCPUs (AMD EPYC, Intel Xeon)."]}